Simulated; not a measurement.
{"formula": "SnB2S4", "space_group": "P2_1/c", "property": "surface energy and band edges", "of": {"face": "(0 1 0)", "termination": "S, with B at 1.06 Å beneath it as cut"}, "method": {"name": "r²SCAN on a slab, with HSE06 for the band edges that are marked so", "program": "dft", "known_error": "In our tests on ten faces, ionisation energies were on average 0.4 eV off in HSE06 and 0.8 in r²SCAN, and up to 1.1 and 1.7 too low (MgO), and seven faces' affinities 0.3 and 0.4 eV off on average, and up to 0.9 and 1.2; the surface energy is untested."}, "notes": ["The cut parts a slightly buckled plane of atoms, and a face that ends in the whole plane can have very different values.", "The cut breaks 5.4 B–S (1.95 Å) bonds per nm², besides 5.4 Sn–S (3.18 Å) contacts, for the two new faces together.", "The slab is bare and stoichiometric. A learned potential (PET-OMat) chose its cut and starting positions, from which r²SCAN relaxed it, with its middle held. A reconstruction may have been missed.", "The values leave out spin–orbit coupling.", "The remaining notes are on the crystal's structure and ground state.", "The gap in r²SCAN is typically 20 to 30% too narrow, by our tests."], "caution": "Some of these results are doubtful; see the notes after them.", "structure": {"cell": {"a": 6.526, "b": 14.295, "c": 6.06, "beta": 111.56}, "sites": [["Sn", "4e", 0.2196, 0.1113, 0.2548], ["B", "4e", 0.2713, 0.7281, 0.8214], ["B", "4e", 0.4686, 0.5803, 0.5816], ["S", "4e", 0.0874, 0.7374, 0.0051], ["S", "4e", 0.2668, 0.0062, 0.8578], ["S", "4e", 0.3771, 0.6003, 0.8445], ["S", "4e", 0.4679, 0.1952, 0.0406]], "relaxed_in": "r²SCAN", "starting_structure": "a guess, made by putting other elements into another crystal's structure, and relaxing or resizing it with learned potentials", "slab": {"atoms": 56, "thickness_A": 28.6, "surface_cell": {"a": 6.06, "b": 6.53, "gamma": 111.6}}}, "values": {"surface_energy_J_per_m2": 0.11, "ionisation_energy_eV": 5.69, "electron_affinity_eV": 3.71, "ionisation_energy_hse06_eV": 5.97, "electron_affinity_hse06_eV": 3.53, "gap_at_face_eV": 1.98, "tensile_surface_stress_averaged_over_directions_N_per_m": 0.4, "outer_atoms_move_out_from_slab_middle_A": {"S": -0.18}}, "ground_state": {"method": "r²SCAN", "program": "dft", "energy_above_hull_meV_per_atom": 19, "magnetic_order": "none"}, "notes_on_the_results": {"notes": ["The face is weakly bound and r²SCAN lacks long-range dispersion forces, so its surface energy may be too low."]}, "run_times": {"this_property": ["The learned potential PET-OMat, first guess at the structure, which DFT may not use (28 atoms): 8 s on 4 vCPUs (AMD EPYC).", "The learned potential PET-OMat, screening and relaxations of candidate slabs, 4 runs: from 2.0 min (at most 128 atoms, 1 face) to 9.3 min (at most 128 atoms, 15 faces) on 16 vCPUs, summing to 18 min.", "r²SCAN relaxation in a fixed cell, 7 runs (cell with vacuum): from 22 s (56 atoms, 9 k-points, 5 steps) to 96 s (56 atoms, 6 k-points, 14 steps) on 16 vCPUs (Intel Xeon), summing to 6.2 min.", "r²SCAN single point, 9 runs: from 11 s (56 atoms, 2 k-points, cell with vacuum) to 2.0 min (84 atoms, 8 k-points, cell with vacuum) on 16 vCPUs (Intel Xeon), summing to 6.1 min.", "r²SCAN single point, 4 runs: from 14 s (28 atoms, 4 k-points, cell with vacuum) to 37 s (28 atoms, 32 k-points) on 4 vCPUs (Intel Xeon), summing to 1.9 min.", "r²SCAN single point with band energies, 3 runs (cell with vacuum): from 61 s (56 atoms, 16 k-points, bands at 20 k-points) to 1.9 min (84 atoms, 8 k-points, bands at 17 k-points) on 16 vCPUs (Intel Xeon), summing to 4.0 min.", "r²SCAN single point with band energies, 2 runs (28 atoms, bands at 1 k-point): 23 s (16 k-points) and 24 s (20 k-points) on 4 vCPUs (Intel Xeon).", "HSE06 single point with band energies (28 atoms, 20 k-points, bands at 2 k-points): 55 s on 32 vCPUs (Intel Xeon).", "HSE06 single point, 3 runs (cell with vacuum): from 18 s (28 atoms, 4 k-points) to 49 s (56 atoms, 2 k-points) on 16 vCPUs (Intel Xeon), summing to 1.9 min.", "Together these used 10 vCPU-hours.", "These runs were for 4 cuts of its faces together."]}}